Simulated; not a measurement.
{"formula": "Ag2MnF6", "space_group": "P4_2/mnm", "property": "electric field gradients and quadrupole couplings", "method": {"name": "r²SCAN+U (U = 1.7 eV on Mn)", "program": "dft", "known_error": "In our tests on 74 crystals, none a known magnet or with a U, 83 quadrupole couplings lay typically 10% from the measured ones, but small ones can be far off, and in four salts with nearly degenerate d orbitals Fe's Mössbauer splittings were mostly 1.6 to 3 times too large."}, "notes": ["The gradients are for atoms at rest. Vzz is the tensor's principal value of largest size. A coupling is the size of eQVzz/h, for the isotope's tabulated quadrupole moment Q (Stone, IAEA, INDC(NDS)-0833, 2021). A site's number counts its element's sites in the structure's order.", "The gradients are those of the magnetic state, whose order, uneven filling of the orbitals or slight distortion can give a site a gradient or an asymmetry that the structure's symmetry forbids. Where it makes a site's atoms differ, the largest is given. An NQR line leaves out the hyperfine field of that order, which would split it.", "The remaining notes are on the crystal's structure and ground state.", "In our tests on five chlorides and bromides, the gap in r²SCAN with a U was up to 1.5 eV too narrow. We have tested no fluoride, whose gap may be several eV too narrow.", "r²SCAN+U can choose the wrong magnetic order, or give one to a crystal that really has none."], "caution": "Some of these results are doubtful; see the notes after them.", "values": {"sites": {"Ag": {"Vzz_1e21_V_per_m2": -1.11, "asymmetry": 0.28}, "Mn": {"Vzz_1e21_V_per_m2": -0.72, "asymmetry": 0.85, "Vzz_axis": "at right angles to c (towards a neighbouring F)", "isotope": "55Mn", "quadrupole_coupling_size_MHz": 5.73, "highest_NQR_line_MHz": 1.55}, "F1": {"Vzz_1e21_V_per_m2": 14.6, "asymmetry": 0.3}, "F2": {"Vzz_1e21_V_per_m2": 13.5, "asymmetry": 0.41}}}, "structure": {"cell": {"a": 5.097, "c": 10.117}, "sites": [["Ag", "4e", 0, 0, 0.3409], ["Mn", "2a", 0, 0, 0], ["F", "4f", 0.2529, 0.2529, 0], ["F", "8j", 0.3241, 0.3241, 0.369]], "relaxed_in": "r²SCAN+U (U = 1.7 eV on Mn)", "starting_structure": "a calculated one from the Alexandria database"}, "ground_state": {"method": "r²SCAN+U", "program": "dft", "energy_above_hull_meV_per_atom": 0, "magnetic_order": "ferromagnetic"}, "notes_on_the_results": {"notes": ["By Löwdin's projections, Mn's d orbitals hold 4.77 electrons, and dxy + dx²−y² − (dxz + dyz)/2 − dz² is −0.01, with z along the axis of Vzz. These counts move charge from anions to cations, so they compare only between sites with like neighbours, and to about 0.03 electron. A positive imbalance makes Vzz more positive, but uneven p orbitals, which aren't counted, often outweigh it.", "Where the asymmetry is near 1, Vzz's sign and axis say little."]}, "run_times": {"this_property": ["r²SCAN+U single point with electric field gradients (18 atoms, 144 k-points, spin-polarised): 52 s on 4 vCPUs (AMD EPYC).", "r²SCAN+U single point (18 atoms, 144 k-points, spin-polarised): 48 s on 4 vCPUs (AMD EPYC).", "Together these used 6.7 vCPU-minutes."]}}